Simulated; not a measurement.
{"formula": "PbSnF4", "space_group": "P4/nmm", "property": "relaxed structure and formation energy", "method": {"name": "r²SCAN+rVV10", "program": "dft", "known_error": "On layered crystals in our tests, it missed measured formation enthalpies by 0.08 eV per atom and volumes by 1.9% on average; but in 131 F-rich crystals, r²SCAN+rVV10, mostly without a U, made every volume smaller than the measured one, by 6% on average. Its competing phases and elements may have used any of our builds. Put on one zero, their energies agreed within 0.13 meV per atom in nine of ten, but about one magnetic run in fifty ended in another state."}, "notes": ["The values with spin–orbit coupling rest on a further run, with no atom moved. All the others leave it out. In our tests on four compounds of Pb, formation energies lay 0.12 eV per atom below measured enthalpies on average without the coupling, and 0.03 below with it.", "The hull is built from a list of measured and predicted phases of these elements, in the same method. Most of those were relaxed by a learned potential and then loosely by DFT, which in a few left the potential's cell as it was.", "Without spin–orbit coupling, which lowers free atoms of Tl, Pb, Bi and Po, the cohesive energy is too high.", "A label such as F1 counts that element's sites, in the structure's order.", "The formation energy is relative to fcc Pb, grey Sn and F₂ molecules.", "Our list of phases has no other structure of this formula, so none was compared.", "Without spin–orbit coupling, the gap in r²SCAN+rVV10 of a halide of Tl or Pb is typically about 10% too narrow.", "With spin–orbit coupling a gap in r²SCAN+rVV10 is usually too narrow, so it needn't be nearer the real one than the gap without."], "caution": "Some of these results are doubtful; see the notes after them.", "values": {"formation_energy_eV_per_atom": -2.528, "energy_above_hull_meV_per_atom": 0, "cohesive_energy_eV_per_atom": 4.21, "band_gap_eV": 3.63, "gap_is_direct": false, "least_direct_gap_eV": 3.79, "density_g_per_cm3": 7.12, "volume_Å3_per_atom": 15.62, "magnetic_order": "none", "formation_energy_with_spin_orbit_eV_per_atom": -2.458, "band_gap_with_spin_orbit_eV": 3.37, "least_direct_gap_with_spin_orbit_eV": 3.47, "dimensions_of_bonding": 2, "is_polar": false, "nearest_neighbours_Å": {"Sn–F": 2.09, "Pb–F": 2.49}, "neighbours": {"Pb": "8 F (4 at 2.49 and 4 at 2.85 Å) [5 more F at 3.05 Å]", "Sn": "5 F (1 at 2.09 and 4 at 2.24 Å)", "F1": "4 Pb at 2.49 Å", "F2": "1 Sn at 2.09 Å", "F3": "2 Sn at 2.24 Å (145° apart) and 2 Pb at 2.85 Å"}, "shortest_distances_of_other_pairs_Å": {"Pb–Sn": 3.96, "Pb–Pb": 3.97, "Sn–Sn": 3.99}, "lowest_mixture_of_other_formulas": [{"formula": "PbSn2F6", "space_group": "P-1", "share_of_atoms": 0.75, "formation_energy_eV_per_atom": -2.499, "structure_is_by_analogy": true}, {"formula": "PbF2", "space_group": "Pnma", "share_of_atoms": 0.25, "formation_energy_eV_per_atom": -2.591, "structure_is_from": "the Materials Project"}], "energy_above_that_mixture_meV_per_atom": -6}, "measured": ["Measured on PbSnF4 (fluorite, Fm-3m): band gap 3.5 eV (quenched to room temperature).", "Measured: density 6.57 g/cm³ (tetragonal, X-ray density)."], "structure": {"origin_choice": 2, "cell": {"a": 4.263, "c": 10.314}, "sites": [["Pb", "2c", 0.25, 0.25, 0.125], ["Sn", "2c", 0.25, 0.25, 0.6267], ["F", "2a", 0.75, 0.25, 0], ["F", "2c", 0.25, 0.25, 0.829], ["F", "4f", 0.75, 0.25, 0.3078]], "relaxed_in": "r²SCAN+rVV10", "before_relaxation": {"source": "a calculated one from the Materials Project", "space_group": "P4/nmm", "origin_choice": 2, "cell": {"a": 4.368, "c": 11.085}, "sites": [["Pb", "2c", 0.25, 0.25, 0.1189], ["Sn", "2c", 0.25, 0.25, 0.6428], ["F", "2a", 0.75, 0.25, 0], ["F", "2c", 0.25, 0.25, 0.8342], ["F", "4f", 0.75, 0.25, 0.2986]]}}, "notes_on_the_results": {"notes": ["A learned potential took the relaxation's first steps, and DFT finished it. Its relaxation looked for no distortion of lower symmetry, except any that an order of spins or orbitals brings. A separate calculation of its harmonic phonons, in the same method, gave an imaginary mode. That may mean that the crystal would distort at 0 K. These values are for the structure as given.", "Through its 8 F, Pb shares edges with 8 Pb and 4 Sn. Through its 5 F, Sn shares edges with 4 Pb, and corners with 4 Sn (Sn–F–Sn 145°).", "The strongest bonds, judged by their lengths, form layers, and the shortest contact between those is Sn–F at 3.92 Å.", "No moments survive from a start with parallel spins.", "The band gap is indirect, from a point near k = (0.24, 0.24, 0.44) to M. The least direct gap lies at M. Here k is in the reciprocal axes of the conventional cell."]}, "run_times": {"relaxation_and_ground_state": ["r²SCAN+rVV10 single point, 2 runs (12 atoms): 7 s (32 k-points) and 15 s (64 k-points, spin-polarised) on 4 vCPUs (AMD EPYC).", "r²SCAN+rVV10 relaxation (12 atoms, 64 k-points, 9 steps): 18 s on 4 vCPUs (AMD EPYC).", "r²SCAN+rVV10 relaxation (12 atoms, 196 k-points, 2 steps): 7 s on 16 vCPUs (AMD EPYC).", "r²SCAN+rVV10 single point with band energies, 4 runs (12 atoms, 64 k-points): from 8 s (bands at 6 k-points) to 18 s (bands at 60 k-points) on 4 vCPUs (AMD EPYC), summing to 44 s.", "r²SCAN+rVV10+SOC single point with band energies, 2 runs (12 atoms, 32 k-points): 6 s (with a search for the band edges over many further k-points) and 7 s (bands at 12 k-points) on 16 vCPUs (AMD EPYC).", "Together these used 11 vCPU-minutes."]}}